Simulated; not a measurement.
{"material": "amorphous Si₇₂Zr₂₃P₅ oxide", "nominal_atomic_percent": {"O": 66.94, "P": 1.65, "Si": 23.8, "Zr": 7.6}, "how_its_cells_were_made": "The learned potential PET-MAD-S 1.6 cooled 6 melts of about 101 atoms (starting temperature 3800 to 4500 K) at 85 to 98 K/ps, with its pressure corrected to DFT's, to 45% of their starting temperature, and then to 300 K in a few ps. VASP, in r²SCAN+rVV10 without spin, then relaxed each glass's atoms and volume at 0 K. Springs kept the hot anions from pairing. So fast a quench leaves more disorder than a real glass has, and the composition may really crystallise or unmix.", "cells": 6, "density": {"method": "The volume that VASP's r²SCAN+rVV10 gave after the learned potential's quench.", "known_error": "It was 4% from the measured density (root mean square) in 45 oxide glasses and dense films.", "g_per_cm3": 2.78}, "thermal_conductivity": {"method": "Calculated by the harmonic theory of Allen and Feldman, in r²SCAN+rVV10 without spin, by our plane-wave PAW DFT code. That relaxed each cell's atoms again at its volume, to 0.003 eV/Å, and found its force constants by perturbation theory, at 500 eV and Γ. They were interpolated to 4×4×4 wavevectors, with the long-ranged forces of the Born charges. A mode's diffusivity sums its couplings to the others by the heat flux, and we gave that sum's delta function a Gaussian's standard deviation of 1.4 meV, which is four spacings of the lower half of the modes. The modes have Bose–Einstein statistics, and the structure is frozen at every temperature. Anharmonicity, the long free paths of sound waves, any electrons' heat and a film's interfaces are left out.", "known_error": "It usually reads low, and it failed its check on films. For about 55 bulk oxide glasses at room temperature, it gave a median 0.8 of the measured value, and 0.65 to 1.1 for eight in ten. About a quarter of those were measured as diffusivities, which we multiplied by our own heat capacities. For 19 oxide and nitride films the median was 0.8 too, but that range was 0.5 to 1.6, and it predicted the changes between one laboratory's films no better than assuming none. In–Zn and In–Ga–Zn oxides read 0.45 to 0.75, and no oxide of Hf or Zr could be checked. Other temperatures are nearly unchecked, and the cold values can be much lower still, as Si₃N₄'s was at 100 K.", "numerical_tests": "In tests on three to fourteen oxide cells each, other k-points, a higher cutoff or HSE06 moved the value at 300 K by under 2%. Twice the atoms moved Al₂O₃'s by 2%, and SiO₂'s by −1 ± 8%. VASP's force constants, with our own sum, agreed within 3% in two cells.", "cautions": ["Some of these results are doubtful; see the notes after them."], "at_300_k_w_per_m_k": 0.759, "its_standard_error_over_the_cells": 0.01, "by_cell_at_300_k_w_per_m_k": {"1": 0.762, "2": 0.761, "3": 0.794, "4": 0.722, "5": 0.73, "6": 0.784}, "thermal_diffusivity_at_300_k_mm2_per_s": 0.433, "by_temperature_w_per_m_k": {"100 K": 0.412, "150 K": 0.55, "200 K": 0.643, "250 K": 0.709, "300 K": 0.759, "400 K": 0.829, "500 K": 0.873, "600 K": 0.903}, "notes_on_the_results": {"cautions": ["In cell 5, some interpolated modes away from Γ are imaginary, and are left out."]}}, "minimum_thermal_conductivity": {"method": "Cahill and Pohl's formula, for comparison, with the speeds of sound from Voigt's averages of VASP's r²SCAN+rVV10 elastic constants. For those a learned potential proposed how the ions follow a strain.", "known_error": "For about 75 oxides and nitrides, the value at 300 K was a median 1.0 times the measured one, and 0.7 to 1.6 for eight in ten. Such cells' Young's moduli average about a fifth under the measured ones, so the speeds are probably a tenth low.", "longitudinal_and_transverse_speeds_km_per_s": [5.25, 3.06], "at_300_k_w_per_m_k": 0.94, "at_high_temperature_w_per_m_k": 1.0}, "thermodynamics": {"method": "Our harmonic sums over the same r²SCAN+rVV10 modes of our DFT code, at constant volume.", "known_error": "They weren't checked against measurements. They leave out anharmonicity, expansion, the glass transition and the configurational entropy.", "heat_capacity_j_per_g_k": {"100 K": 0.241, "150 K": 0.369, "200 K": 0.473, "250 K": 0.559, "300 K": 0.63, "400 K": 0.737, "500 K": 0.808, "600 K": 0.856}, "vibrational_entropy_at_300_k_j_per_k_and_mole_of_atoms": 15.7, "zero_point_energy_mev_per_atom": 96.3}, "vibrations": {"method": "Our sums over the same harmonic r²SCAN+rVV10 modes and Allen–Feldman diffusivities of our DFT code, with the cells pooled. A participation ratio is 1 where all atoms share a mode's energy equally.", "known_error": "They weren't checked against measurements. In four cells of various glasses, VASP's wavenumbers agreed within about 5 cm⁻¹ (root mean square). So small a cell describes the lowest band poorly, and overstates a localised mode's participation ratio.", "columns": ["per cent of the modes", "their mean diffusivity in mm²/s", "per cent of the conductivity at 300 K", "their mean participation ratio at Γ", "per cent of the infrared intensity at Γ, by the Born charges of every cell"], "by_wavenumber_per_cm": {"0 to 100": [7.3, 0.824, 22.0, 0.39, 0.2], "100 to 200": [13.1, 0.649, 30.0, 0.46, 1.0], "200 to 300": [13.2, 0.456, 19.7, 0.44, 2.8], "300 to 400": [12.9, 0.316, 12.0, 0.42, 6.3], "400 to 500": [11.3, 0.259, 7.5, 0.41, 9.6], "500 to 600": [7.2, 0.198, 3.1, 0.31, 5.0], "600 to 700": [4.8, 0.165, 1.4, 0.27, 4.0], "700 to 800": [5.8, 0.204, 1.6, 0.23, 5.4], "800 to 900": [4.1, 0.1, 0.5, 0.14, 6.3], "900 to 1000": [5.4, 0.139, 0.6, 0.14, 22.5], "1000 to 1100": [7.7, 0.219, 1.0, 0.2, 24.7], "1100 to 1200": [5.7, 0.268, 0.7, 0.16, 10.1], "1200 to 1300": [1.5, 0.172, 0.1, 0.06, 1.9], "1300 to 1400": [0.1, 0.005, 0.0, 0.02, 0.1]}}, "dielectric_response": {"method": "Perturbation theory in r²SCAN+rVV10 by our DFT code, on a shifted 2×2×2 mesh, with the ions' part from the harmonic modes at Γ. One soft mode can dominate that part in a cell, so these are medians over every cell.", "known_error": "These weren't themselves checked against measurements. In 356 oxide cells both constants were a median 2% above those of a method in VASP, whose static constant erred by about 25% against measured oxides. That one was 1.6 to 1.8 times too high for five of nine films with much La or Zr, and only 0.4 to 0.6 of the four highest measured constants, those of Nb₂O₅, SrTa₂O₆, LaLuO₃ and a bismuth borate.", "electronic_dielectric_constant": 2.55, "static_dielectric_constant": 6.09, "mean_born_charges_e": {"O": -1.78, "P": 3.56, "Si": 3.37, "Zr": 4.41}}, "run_times": ["r²SCAN+rVV10 relaxation, perturbation theory with a field and Allen–Feldman sums in our DFT code, 6 runs (100 to 103 atoms): 479 to 721 s each on 16 vCPUs (AMD EPYC)."]}